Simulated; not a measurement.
{"material": "amorphous Ge₀.₅Hf₀.₅O₁.₄₅N₀.₃₆ on GaN", "family": "amorphous insulators on GaN and silicon carbide", "design": {"channel": "GaN", "host": "Hf", "guest": "Ge", "share": 0.5, "nitrogen": 0.2}, "what": "one cell of amorphous Ge₀.₅Hf₀.₅O₁.₄₅N₀.₃₆", "formula": "Hf19Ge19N14O55", "method": "Quenched from the melt with the learned potential PET-MAD, which also gave the vibrations, and relaxed with its cell in r²SCAN (our DFT code). The gap with vibrations is from one snapshot, so its difference from the gap at rest is noisy. A gap is at Γ. It passes over one filled level for every 20 anions, and up to as many empty ones that are spread over fewer than ten atoms. The optical permittivity is from r²SCAN in VASP.", "check_against_measurements": {"summary": "Barriers for holes were compared with 18 photoemission values from three groups, mostly of simple oxides on GaN. A change of insulator within one group's values was 0.63 eV off, against 1.03 eV for predicting no change, but among the metal oxides alone it was hardly better than predicting no change. Barriers for electrons failed the same check (1.6 eV off, no better than no change), and oxynitrides, the interface's own dipole and the other properties are unchecked.", "properties": {"barrier for holes": {"bar": "missed, with an error in a change of 0.63 eV, where 0.5 was allowed and predicting no change gives 1.03", "least_change_taken_as_resolved": "0.65 eV"}}, "failed": {"barrier for electrons": "an error in a change of 1.63 eV, against a bar of 0.50 and 1.60 for predicting no change"}}, "known_limit": "Against 12 measured cases on GaN and SiC, ten of this method's conduction edges were within about 0.8 eV, as often high as low. MgO's was about 3 eV too low, and that of an oxide of Al and Ti 1.5 eV too high. So a change in the barrier for electrons between insulators was no better than predicting none.", "caveats": ["By our own rule, a cell is partly crystallised if its cations' strongest Bragg peak is over half a perfect crystal's. Glassy ones have 0.15 to 0.4 of it, and some lie between.", "The hybrid's gaps of these glasses can miss those of real films by about 2 eV either way. Silica's is 9.9 eV against a measured 8.9 (Afanas'ev and Stesmans, 2000), and MgO's barriers on GaN are 2.3 eV for holes and 0.1 for electrons, against a measured 1.2 and 2.8 (Supardan and colleagues, 2019)."], "quench_ps": 15.0, "partly_crystallised": false, "density_g_cm3": 6.505, "optical_permittivity_zz": 3.753, "gap_ev": {"r2scan": 3.371, "hse06": 4.304, "dielectric_dependent_pbe0": 5.194, "dielectric_dependent_pbe0_with_vibrations": 4.905}, "cations": {"Ge": {"anions_around": 4.263, "median_bond_angstrom": 1.804}, "Hf": {"anions_around": 6.263, "median_bond_angstrom": 2.129}}, "largest_force_left_ev_angstrom": 0.053, "structure_from_learned_potential": {"lattice_angstrom": [[11.392, 0.0, 0.0], [0.0, 11.392, 0.0], [0.0, 0.0, 11.392]], "sites_fractional": [["Hf", 0.8167, 0.8562, 0.9185], ["Ge", 0.5716, 0.346, 0.5891], ["Hf", 0.604, 0.1851, 0.3193], ["O", 0.0236, 0.3544, 0.5475], ["Ge", 0.2371, 0.84, 0.6568], ["O", 0.0075, 0.4372, 0.7601], ["Ge", 0.3477, 0.2439, 0.3053], ["Hf", 0.0526, 0.5848, 0.3179], ["O", 0.0804, 0.098, 0.8097], ["N", 0.259, 0.8565, 0.4984], ["O", 0.6885, 0.3268, 0.6908], ["Hf", 0.4696, 0.1702, 0.9817], ["O", 0.8419, 0.0676, 0.624], ["O", 0.2179, 0.0352, 0.3534], ["O", 0.8439, 0.1849, 0.1013], ["O", 0.4047, 0.0125, 0.0247], ["O", 0.3724, 0.8763, 0.2847], ["N", 0.7037, 0.7927, 0.345], ["Ge", 0.6593, 0.7135, 0.2201], ["Hf", 0.9532, 0.7158, 0.6399], ["Ge", 0.7159, 0.1141, 0.0541], ["Ge", 0.5061, 0.0802, 0.578], ["O", 0.8331, 0.7977, 0.5271], ["O", 0.7763, 0.9743, 0.0538], ["Hf", 0.7439, 0.1421, 0.753], ["N", 0.5266, 0.7362, 0.1323], ["O", 0.6468, 0.1479, 0.9196], ["Ge", 0.9431, 0.3113, 0.4173], ["Hf", 0.057, 0.2779, 0.8521], ["O", 0.9079, 0.9682, 0.2435], ["O", 0.0799, 0.8569, 0.6569], ["Hf", 0.8164, 0.9284, 0.385], ["N", 0.8024, 0.4523, 0.1012], ["N", 0.2165, 0.3581, 0.9451], ["O", 0.5724, 0.2088, 0.5075], ["O", 0.0576, 0.6954, 0.4916], ["Hf", 0.9646, 0.0247, 0.0946], ["O", 0.5914, 0.5759, 0.9383], ["Hf", 0.9519, 0.3349, 0.1154], ["Hf", 0.7513, 0.6537, 0.4558], ["O", 0.355, 0.1077, 0.5793], ["O", 0.3641, 0.1711, 0.8357], ["O", 0.9816, 0.6321, 0.1385], ["N", 0.9377, 0.4092, 0.2927], ["Hf", 0.1971, 0.3909, 0.5455], ["Hf", 0.2463, 0.106, 0.7183], ["O", 0.1072, 0.0911, 0.5894], ["O", 0.2484, 0.2734, 0.4212], ["N", 0.7515, 0.7192, 0.0821], ["O", 0.5905, 0.0739, 0.7015], ["Ge", 0.1941, 0.2605, 0.0726], ["O", 0.847, 0.0265, 0.8492], ["O", 0.591, 0.1446, 0.1391], ["O", 0.8399, 0.5711, 0.6159], ["O", 0.8892, 0.8325, 0.7583], ["O", 0.1359, 0.3908, 0.1546], ["O", 0.9838, 0.4147, 0.9655], ["N", 0.0539, 0.192, 0.0378], ["O", 0.8837, 0.6141, 0.3668], ["O", 0.2779, 0.8049, 0.0917], ["Ge", 0.2366, 0.6052, 0.7938], ["O", 0.1902, 0.6107, 0.1858], ["O", 0.1905, 0.2801, 0.7187], ["Ge", 0.6086, 0.717, 0.9962], ["Hf", 0.3035, 0.9829, 0.1557], ["Ge", 0.7748, 0.4462, 0.2569], ["N", 0.1536, 0.6045, 0.9457], ["O", 0.8171, 0.318, 0.5029], ["O", 0.1286, 0.9627, 0.1306], ["O", 0.0026, 0.1771, 0.3662], ["O", 0.428, 0.1046, 0.3336], ["O", 0.0984, 0.7733, 0.2884], ["Ge", 0.8496, 0.597, 0.0619], ["Hf", 0.367, 0.6858, 0.2026], ["Ge", 0.2188, 0.5002, 0.0578], ["Hf", 0.1069, 0.7718, 0.105], ["O", 0.4953, 0.9507, 0.4952], ["N", 0.3106, 0.1901, 0.1528], ["O", 0.0713, 0.6447, 0.751], ["O", 0.976, 0.8599, 0.0087], ["N", 0.6611, 0.5565, 0.2985], ["N", 0.4746, 0.344, 0.9394], ["O", 0.1627, 0.5022, 0.4217], ["O", 0.2404, 0.488, 0.6887], ["O", 0.5947, 0.4726, 0.5001], ["Ge", 0.359, 0.9612, 0.4161], ["Ge", 0.4661, 0.4946, 0.9746], ["Ge", 0.1158, 0.8256, 0.4332], ["Hf", 0.9712, 0.997, 0.7112], ["N", 0.3727, 0.5362, 0.0936], ["O", 0.2835, 0.9428, 0.756], ["O", 0.374, 0.5353, 0.8474], ["O", 0.0101, 0.9431, 0.4436], ["N", 0.4782, 0.336, 0.3129], ["O", 0.7173, 0.3089, 0.2907], ["Ge", 0.0161, 0.5485, 0.8722], ["Ge", 0.0962, 0.0785, 0.438], ["O", 0.302, 0.7166, 0.7143], ["O", 0.8857, 0.6271, 0.9106], ["Ge", 0.5212, 0.4822, 0.3525], ["O", 0.4314, 0.3499, 0.6449], ["Hf", 0.3449, 0.3572, 0.8043], ["Hf", 0.8644, 0.3921, 0.6552], ["O", 0.6481, 0.816, 0.8875], ["O", 0.8851, 0.2575, 0.7777], ["O", 0.7101, 0.0595, 0.3754], ["O", 0.4248, 0.6009, 0.3479]]}, "structure_after_r2scan": {"lattice_angstrom": [[11.503, -0.278, -0.049], [-0.278, 11.352, 0.137], [-0.049, 0.137, 11.44]], "sites_fractional": [["Hf", 0.8256, 0.8585, 0.9216], ["Ge", 0.5758, 0.3504, 0.581], ["Hf", 0.6014, 0.1922, 0.3056], ["O", 0.0309, 0.3557, 0.5391], ["Ge", 0.2308, 0.8348, 0.6703], ["O", 0.0096, 0.4274, 0.7544], ["Ge", 0.3453, 0.253, 0.3085], ["Hf", 0.0485, 0.5848, 0.3269], ["O", 0.0775, 0.0934, 0.7994], ["N", 0.2537, 0.8383, 0.5123], ["O", 0.6938, 0.3194, 0.6755], ["Hf", 0.4849, 0.1702, 0.9477], ["O", 0.8369, 0.0386, 0.6019], ["O", 0.2244, 0.0265, 0.3679], ["O", 0.838, 0.1904, 0.1194], ["O", 0.3857, 0.0553, 0.0347], ["O", 0.368, 0.8784, 0.2944], ["N", 0.7099, 0.7907, 0.3531], ["Ge", 0.6665, 0.7222, 0.221], ["Hf", 0.9416, 0.6998, 0.6508], ["Ge", 0.7202, 0.1201, 0.0485], ["Ge", 0.5051, 0.0798, 0.5669], ["O", 0.827, 0.7815, 0.538], ["O", 0.7844, 0.9842, 0.0451], ["Hf", 0.7482, 0.1265, 0.7338], ["N", 0.5356, 0.7535, 0.131], ["O", 0.6642, 0.1498, 0.9055], ["Ge", 0.9536, 0.3019, 0.4111], ["Hf", 0.0561, 0.266, 0.8489], ["O", 0.8887, 0.9771, 0.2624], ["O", 0.0745, 0.8441, 0.6427], ["Hf", 0.804, 0.9403, 0.4078], ["N", 0.8126, 0.4591, 0.1087], ["N", 0.2166, 0.3183, 0.9225], ["O", 0.5608, 0.2152, 0.4969], ["O", 0.035, 0.6779, 0.4951], ["Hf", 0.959, 0.0314, 0.1159], ["O", 0.5899, 0.5743, 0.9528], ["Hf", 0.9506, 0.3369, 0.1155], ["Hf", 0.7409, 0.6419, 0.4602], ["O", 0.3513, 0.0821, 0.5695], ["O", 0.3859, 0.1738, 0.8017], ["O", 0.9841, 0.6447, 0.1477], ["N", 0.9527, 0.4036, 0.29], ["Hf", 0.2031, 0.3978, 0.5432], ["Hf", 0.2456, 0.1089, 0.7086], ["O", 0.1069, 0.0845, 0.5844], ["O", 0.2623, 0.2805, 0.4343], ["N", 0.7577, 0.7238, 0.0805], ["O", 0.5869, 0.0686, 0.6913], ["Ge", 0.1877, 0.2609, 0.0677], ["O", 0.8457, 0.0178, 0.8299], ["O", 0.5955, 0.1493, 0.1254], ["O", 0.8338, 0.5551, 0.6163], ["O", 0.9009, 0.824, 0.7671], ["O", 0.1368, 0.4003, 0.1359], ["O", 0.9773, 0.4021, 0.9561], ["N", 0.0428, 0.191, 0.0395], ["O", 0.8659, 0.579, 0.3678], ["O", 0.2735, 0.8274, 0.1017], ["Ge", 0.2405, 0.5986, 0.7995], ["O", 0.1925, 0.6273, 0.1935], ["O", 0.1966, 0.2789, 0.7002], ["Ge", 0.6129, 0.7191, 0.9982], ["Hf", 0.3012, 0.01, 0.1774], ["Ge", 0.7863, 0.4607, 0.2654], ["N", 0.158, 0.585, 0.9404], ["O", 0.8301, 0.289, 0.498], ["O", 0.1217, 0.9751, 0.1616], ["O", 0.0165, 0.1728, 0.3595], ["O", 0.4253, 0.1136, 0.3158], ["O", 0.0965, 0.7737, 0.3068], ["Ge", 0.8562, 0.6048, 0.0638], ["Hf", 0.3755, 0.7096, 0.2051], ["Ge", 0.2186, 0.5265, 0.0773], ["Hf", 0.1053, 0.7953, 0.1287], ["O", 0.4959, 0.9487, 0.4886], ["N", 0.2655, 0.1961, 0.1839], ["O", 0.0742, 0.6381, 0.7507], ["O", 0.9762, 0.8728, 0.0246], ["N", 0.66, 0.5645, 0.2855], ["N", 0.4685, 0.3424, 0.9457], ["O", 0.17, 0.5112, 0.4166], ["O", 0.2483, 0.4926, 0.6875], ["O", 0.6041, 0.4809, 0.4906], ["Ge", 0.3505, 0.9462, 0.4327], ["Ge", 0.4596, 0.4931, 0.9834], ["Ge", 0.1041, 0.8157, 0.4561], ["Hf", 0.972, 0.9875, 0.6985], ["N", 0.3733, 0.5497, 0.0975], ["O", 0.2549, 0.9455, 0.7674], ["O", 0.3769, 0.5321, 0.8521], ["O", 0.0067, 0.936, 0.4459], ["N", 0.4779, 0.3454, 0.2999], ["O", 0.7151, 0.3248, 0.301], ["Ge", 0.0173, 0.5365, 0.8707], ["Ge", 0.0979, 0.0701, 0.4343], ["O", 0.3064, 0.7258, 0.7397], ["O", 0.8976, 0.6239, 0.9133], ["Ge", 0.5225, 0.4917, 0.3378], ["O", 0.4408, 0.3634, 0.6409], ["Hf", 0.3455, 0.3579, 0.7966], ["Hf", 0.8722, 0.3793, 0.6425], ["O", 0.6577, 0.8149, 0.8849], ["O", 0.8882, 0.2389, 0.7543], ["O", 0.6939, 0.0633, 0.3735], ["O", 0.4321, 0.6117, 0.3425]]}, "run_times": ["r²SCAN and HSE06 on the channel's crystal in our DFT code (4 atoms): 11 s on 16 vCPUs (Intel Xeon).", "melt, quench and vibrations of the glass with PET-MAD, 6 runs (107 atoms): 1,203 to 3,453 s each on 4 vCPUs (AMD EPYC, Intel Xeon).", "r²SCAN relaxation of the glass in our DFT code, 6 runs (107 atoms): 319 to 1,498 s each on 16 vCPUs (Intel Xeon).", "levels of the glass in our DFT code, once with HSE06 and twice with dielectric-dependent PBE0, 6 runs (107 atoms): 570 to 1,308 s each on 16 vCPUs (Intel Xeon).", "melt and quench of the insulator on the channel with PET-MAD, 10 runs (289 atoms): 1,263 to 2,540 s each on 16 vCPUs (AMD EPYC).", "r²SCAN relaxation of the stack in our DFT code, 10 runs (379 atoms): 479 to 1,422 s each on 16 vCPUs (Intel Xeon)."]}